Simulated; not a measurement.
{"formula": "CsFe2P5O16", "space_group": "Pc", "property": "Bader charges", "method": {"name": "r²SCAN+U (U = 2.5 eV on Fe), with Bader's analysis of the density", "program": "our DFT code", "known_error": "In our tests on over 100 crystals, our DFT code's and VASP's mean charges of an element differed by 0.01 e in the median, and by about 0.3 e at most, in perchlorates, where our DFT code's match a calculation with all the electrons."}, "notes": ["Sites are numbered by element in the order of the structure's list, and are given only where an element's atoms differ by 0.05 e or more.", "A Bader charge is not an oxidation state: in a salt it's usually smaller, and in an alloy it also counts how the atoms share the space.", "Our own script averages the atoms' charges, and gives any maximum of the density on a bond between two like atoms of a non-metal or metalloid to those atoms.", "The remaining notes are on the crystal's structure and ground state.", "In our tests on oxides, the gap in r²SCAN with a U missed measured ones by 0.5 eV on average, and was about as often too wide as too narrow.", "r²SCAN+U can choose the wrong magnetic order, or give one to a crystal that really has none."], "structure": {"cell": {"a": 7.554, "b": 9.416, "c": 10.333, "beta": 112.08}, "sites": [["Cs", "2a", -0.0084, 0.1975, -0.0045], ["Fe", "2a", 0.0561, 0.3694, 0.5995], ["Fe", "2a", 0.6128, 0.1407, 0.2069], ["P", "2a", 0.3734, 0.14, 0.6115], ["P", "2a", 0.4198, 0.2962, 0.8662], ["P", "2a", 0.4727, 0.4581, 0.2278], ["P", "2a", 0.7065, 0.1268, 0.5404], ["P", "2a", 0.8663, 0.4171, 0.2661], ["O", "2a", 0.1776, 0.2009, 0.5453], ["O", "2a", 0.2061, 0.3, 0.8038], ["O", "2a", 0.3029, 0.4807, 0.6142], ["O", "2a", 0.3783, 0.0178, 0.1357], ["O", "2a", 0.471, 0.3028, 0.2586], ["O", "2a", 0.4929, 0.2148, 0.7586], ["O", "2a", 0.4933, 0.1815, 0.5218], ["O", "2a", 0.5056, 0.4524, 0.8684], ["O", "2a", 0.5157, 0.2331, 0.0063], ["O", "2a", 0.6584, 0.4939, 0.1971], ["O", "2a", 0.6886, 0.0679, 0.3994], ["O", "2a", 0.7564, 0.0116, 0.6515], ["O", "2a", 0.8375, 0.2581, 0.2488], ["O", "2a", 0.8334, 0.2555, 0.5871], ["O", "2a", 0.9446, 0.4632, 0.4172], ["O", "2a", 0.9776, 0.4682, 0.1813]], "relaxed_in": "r²SCAN+U (U = 2.5 eV on Fe)", "starting_structure": "a calculated one from the Materials Project"}, "values": {"mean_charges_e": {"Cs": 0.94, "Fe": 2.08, "P": 3.88, "O": -1.53}, "charges_of_unlike_sites_e": {"O1": -1.51, "O2": -1.52, "O3": -1.52, "O4": -1.51, "O5": -1.51, "O6": -1.61, "O7": -1.59, "O8": -1.59, "O9": -1.54, "O10": -1.59, "O11": -1.5, "O12": -1.51, "O13": -1.49, "O14": -1.5, "O15": -1.5, "O16": -1.5}, "mean_basin_volumes_Å3": {"Cs": 37.6, "Fe": 7.5, "P": 2.8, "O": 16.1}}, "ground_state": {"method": "r²SCAN+U", "program": "our DFT code", "energy_above_hull_meV_per_atom": 0, "magnetic_order": "antiferromagnetic"}, "notes_on_the_results": {"notes": ["The basins leave out 5% of the cell, where the density is under 0.001 electrons per bohr³."]}, "run_times": {"this_property": ["Our DFT code, r²SCAN+U single point with Bader charges (48 atoms, 60 k-points, spin-polarised): 3.8 min on 16 vCPUs (AMD EPYC)."]}}